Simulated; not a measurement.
{"formula": "Y2CoNi3P4", "space_group": "P-4m2", "property": "electric field gradients and quadrupole couplings", "method": {"name": "r²SCAN", "program": "our DFT code", "known_error": "In our tests on 74 crystals, none a known magnet or with a U, 83 quadrupole couplings lay typically 10% from the measured ones, but small ones can be far off, and in four salts with nearly degenerate d orbitals Fe's Mössbauer splittings were mostly 1.6 to 3 times too large."}, "notes": ["The gradients are for atoms at rest. Vzz is the tensor's principal value of largest size. A coupling is the size of eQVzz/h, for the isotope's tabulated quadrupole moment Q (Stone, IAEA, INDC(NDS)-0833, 2021). A site's number counts its element's sites in the structure's order.", "The gradients are those of the magnetic state, whose order, uneven filling of the orbitals or slight distortion can give a site a gradient or an asymmetry that the structure's symmetry forbids. Where it makes a site's atoms differ, the largest is given. An NQR line leaves out the hyperfine field of that order, which would split it.", "The remaining notes are on the crystal's structure and ground state.", "r²SCAN puts the magnetic metals Cr, Fe and Co too low in energy beside many of their compounds, so one that has been made can seem unstable, most of all where that element is among its competing phases.", "r²SCAN can give a metal moments that are too large, or that the real one lacks, and can choose the wrong order."], "caution": "Some of these results are doubtful; see the notes after them.", "values": {"sites": {"Y": {"Vzz_1e21_V_per_m2": 0.6, "asymmetry": 0.75}, "Co": {"Vzz_1e21_V_per_m2": -5.4, "asymmetry": 0.0, "Vzz_axis": "along c", "isotope": "59Co", "quadrupole_coupling_size_MHz": 54.9, "highest_NQR_line_MHz": 11.8}, "Ni1": {"Vzz_1e21_V_per_m2": -3.68, "asymmetry": 0.0, "isotope": "61Ni", "quadrupole_coupling_size_MHz": 14.4, "highest_NQR_line_MHz": 7.2}, "Ni2": {"Vzz_1e21_V_per_m2": -0.35, "asymmetry": 0.41, "isotope": "61Ni", "quadrupole_coupling_size_MHz": 1.36, "highest_NQR_line_MHz": 0.701}, "P1": {"Vzz_1e21_V_per_m2": -5.02, "asymmetry": 0.0}, "P2": {"Vzz_1e21_V_per_m2": -5.36, "asymmetry": 0.0}, "P3": {"Vzz_1e21_V_per_m2": -0.28, "asymmetry": 0.04}}}, "structure": {"cell": {"a": 3.941, "c": 9.112}, "sites": [["Y", "2g", 0, 0.5, 0.252], ["Co", "1a", 0, 0, 0], ["Ni", "1b", 0.5, 0.5, 0], ["Ni", "2g", 0, 0.5, 0.6168], ["P", "1c", 0.5, 0.5, 0.5], ["P", "1d", 0, 0, 0.5], ["P", "2g", 0, 0.5, 0.8668]], "relaxed_in": "r²SCAN", "starting_structure": "a calculated one from the Alexandria database"}, "ground_state": {"method": "r²SCAN", "program": "our DFT code", "energy_above_hull_meV_per_atom": 40, "magnetic_order": "ferromagnetic", "kind_of_order_is_decided_in_this_method": false}, "notes_on_the_results": {"notes": ["By Löwdin's projections, Co's d orbitals hold 7.90 electrons, and dxy + dx²−y² − (dxz + dyz)/2 − dz² is −0.17, with z along the axis of Vzz. These counts move charge from anions to cations, so they compare only between sites with like neighbours, and to about 0.03 electron. A positive imbalance makes Vzz more positive, but uneven p orbitals, which aren't counted, often outweigh it.", "The gradient at Ni1 and Ni2 is less sure than the known error says. In our repeats of gradients over 0.3 × 10²¹ V/m² that passed our other checks, our DFT code's and VASP's sizes differed by over a quarter at 17 of 48 sites of Ni and 12 of 44 of Ir, against 4% of all others.", "At Y, Ni1, Ni2, P1, P2 and P3, a coarser mesh of k-points may change the gradient by up to a quarter, or by 0.04 × 10²¹ V/m² where it is small.", "The remaining notes are on the crystal's structure and ground state.", "The magnetic order is undecided, since the lowest states are too close to rank with confidence."]}, "run_times": {"this_property": ["Our DFT code, r²SCAN single point with electric field gradients, 2 runs (10 atoms, spin-polarised): 60 s (1,280 k-points) and 2.0 min (2,700 k-points) on 16 vCPUs (AMD EPYC).", "Our DFT code, r²SCAN single point (10 atoms, 648 k-points, spin-polarised): 41 s on 16 vCPUs (AMD EPYC).", "Together these used 58 vCPU-minutes."]}}